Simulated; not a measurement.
{"material": "Im-3m W(110) on Fm-3m LuS(100)", "family": "joints between two conductors", "design": {"substrate": "LuS", "film": "W", "fit": 1}, "method": "One abrupt interface between two stoichiometric slabs in vacuum, at 0 K, with the film strained to the substrate. Indices are on the axes of each space group's standard setting. Each crystal was relaxed beforehand in r²SCAN+rVV10 in VASP. The learned potential PET-MAD ranked its faces and endings, and with D3 chose the arrangement, and but for magnetic metals and some other magnets set the film's thinning and inner displacements and each slab's far face, which DFT holds as they are. r²SCAN+rVV10 in our DFT code (PAW, 480 eV, dipole correction) relaxed up to 6 Å on each side of the interface, and the same atoms of each slab alone, for up to three pairs of endings. The values are those of the pair with the highest work of separation less the cost of its two cuts, which is the potential's less what the bare slabs gain in DFT.", "check_against_measurements": {"summary": "The works were compared with published values for 30 pairs. The 6 pairs of solid elements, whose values rest on estimated surface energies, were 0.27 J/m² off (root mean square), but the 24 of a metal on a carbide, nitride or boride, mostly measured as liquid drops and then raised by 28% (the median by which the solid metals' calculated surface energies exceed their liquids' measured surface tensions), were 1.3 J/m² too high on average, and their differences hardly beat predicting none (1.15 against 1.26 J/m²). The work functions of 41 faces, nearly all of elements, were 0.31 eV off, and 0.11 eV too low on average. Works between other compounds, and the distance, are unchecked. About a fifth of the library was added after this comparison: most of its magnets, ordered alloys and semimetals, every crystal of over 24 atoms, and those with Pr, Nd or a noble gas.", "properties": {"work of separation": {"bar": "missed, with an error in a change of 1.18 J/m², against a bar of 0.45 and 1.44 for predicting no change", "least_change_taken_as_resolved": "1.45 J/m²"}, "contact potential": {"bar": "missed, with an error in a change of 0.41 eV, against a bar of 0.30 and 0.82 for predicting no change", "least_change_taken_as_resolved": "0.45 eV"}}}, "warnings": ["The 4f electrons of Lu are held in the core, as for a trivalent atom, by pslibrary's PAW files with an added f projector that was set by agreement with VASP.", "Nothing tests how far the two crystals would react in time, or whether this interface could be grown. Other faces, endings or oxygen contents can give very different values."], "caution": "Some of these results are doubtful; see the notes after them.", "substrate": {"formula": "LuS", "space_group": "Fm-3m", "lattice_lengths_A": [5.339, 5.339, 5.339], "face": "(100)", "cells_in_the_ending": 1, "outer_planes_before_relaxing": "LuS, LuS at 2.7 Å", "on_the_relaxed_bare_face": "each element's outermost atom lies at a depth of 0.0 Å for S and 0.4 Å for Lu", "bare_work_function_eV": 2.45}, "film": {"formula": "W", "space_group": "Im-3m", "lattice_lengths_A": [3.159, 3.159, 3.159], "face": "(110)", "cells_in_the_ending": 1, "outer_planes_before_relaxing": "W, W at 2.2 Å", "note": "The lattice lengths are the unstrained crystal's, and the bare levels the strained film's.", "bare_work_function_eV": 4.98}, "fit": "6 cells of W(110) on 3 of LuS(100), with [1-1-1] along [001], in 42.8 Å² and 66 atoms; the film is strained by +3.5% and −2.4% in the plane and −0.3% along its normal", "values": {"work_of_separation_J_per_m2": 2.41, "shortest_distance_across_A": 2.66, "contact_potential_eV": 2.53}, "standard_errors": {}, "definitions": {"work_of_separation_J_per_m2": "The energy to part the interface into two relaxed slabs, with the film still strained.", "shortest_distance_across_A": "The shortest distance between an atom of the substrate and one of the film.", "contact_potential_eV": "The film's work function less the substrate's, on the bare faces that join."}, "search": ["the learned potential PET-MAD, with D3's dispersion, relaxed 32 placings, and has a work of separation of 2.53 J/m² for this one", "LuS ends, before relaxing and in one cell of its face, in LuS, LuS at 2.7 Å"], "other_endings": [], "bonding": "shortest distance across 2.66 Å (W–S, the film's atom first); contacts within 1.17 times their covalent radii and 0.7 Å of both atoms' shortest: W–S 9.4 per nm² at 2.66–2.89 Å, W–Lu 14.0 per nm² at 2.77–3.35 Å", "structure": {"cell_A": [[3.776, 3.776, 0.0], [-7.551, 3.776, 0.0], [0.0, 0.0, 38.4]], "symbols": "Lu S Lu S Lu S Lu S Lu S Lu S Lu S Lu S Lu S Lu S Lu S Lu S Lu S Lu S Lu S W W W W W W W W W W W W W W W W W W W W W W W W W W W W W W W W W W W W", "substrate_atoms": 30, "positions_from_the_learned_potential_A": [[-3.77, 3.77, 7.22], [-1.89, 5.66, 6.9], [-1.89, 5.66, 9.73], [-3.78, 3.78, 9.79], [-3.78, 3.78, 12.42], [-1.89, 5.66, 12.42], [-1.9, 5.66, 15.08], [-3.78, 3.77, 15.12], [-3.78, 3.75, 17.92], [-1.93, 5.66, 17.73], [-3.77, 7.55, 7.22], [-5.66, 5.66, 6.9], [-5.66, 5.66, 9.73], [-0.0, 0.0, 9.79], [0.0, 0.0, 12.42], [-5.66, 5.66, 12.42], [-5.65, 5.67, 15.08], [0.0, 0.02, 15.12], [-0.01, 0.03, 17.91], [-5.63, 5.68, 17.73], [0.0, 3.77, 7.22], [-1.89, 1.89, 6.9], [-1.89, 1.89, 9.73], [-0.0, 3.78, 9.79], [0.0, 3.78, 12.42], [-1.89, 1.89, 12.42], [-1.89, 1.89, 15.14], [-0.0, 3.78, 15.09], [0.0, 3.78, 17.8], [-1.89, 1.9, 17.91], [-5.64, 3.82, 31.5], [0.33, 0.36, 29.36], [-5.65, 3.82, 27.14], [0.33, 0.37, 24.92], [-5.65, 3.82, 22.72], [0.32, 0.32, 20.66], [-3.75, 5.71, 31.5], [2.22, 2.25, 29.36], [-3.76, 5.71, 27.14], [2.22, 2.25, 24.91], [-3.76, 5.71, 22.7], [2.2, 2.23, 20.34], [-2.5, 3.19, 31.5], [-4.07, 3.51, 29.36], [-2.5, 3.2, 27.14], [-4.07, 3.51, 24.92], [-2.47, 3.2, 22.69], [-4.05, 3.55, 20.67], [-1.24, 0.67, 31.5], [0.96, 4.77, 29.36], [-1.24, 0.68, 27.14], [0.96, 4.77, 24.91], [-1.27, 0.66, 22.69], [0.98, 4.77, 20.45], [-0.61, 5.08, 31.5], [-2.19, 5.4, 29.36], [-0.61, 5.08, 27.14], [-2.19, 5.4, 24.91], [-0.61, 5.07, 22.67], [-2.16, 5.41, 20.33], [0.65, 2.56, 31.5], [-0.93, 2.88, 29.36], [0.64, 2.57, 27.14], [-0.93, 2.88, 24.91], [0.65, 2.58, 22.67], [-0.94, 2.88, 20.47]], "relaxed_positions_A": [[-3.77, 3.77, 7.22], [-1.89, 5.66, 6.9], [-1.89, 5.66, 9.73], [-3.78, 3.78, 9.79], [-3.78, 3.78, 12.42], [-1.89, 5.66, 12.42], [-1.89, 5.65, 15.09], [-3.79, 3.77, 15.13], [-3.77, 3.74, 17.93], [-1.94, 5.66, 17.7], [-3.77, 7.55, 7.22], [-5.66, 5.66, 6.9], [-5.66, 5.66, 9.73], [-0.0, 0.0, 9.79], [0.0, 0.0, 12.42], [-5.66, 5.66, 12.42], [-5.66, 5.69, 15.09], [0.01, 0.02, 15.13], [-0.01, 0.06, 17.92], [-5.61, 5.68, 17.71], [0.0, 3.77, 7.22], [-1.89, 1.89, 6.9], [-1.89, 1.89, 9.73], [-0.0, 3.78, 9.79], [0.0, 3.78, 12.42], [-1.89, 1.89, 12.42], [-1.89, 1.89, 15.16], [-0.0, 3.78, 15.1], [0.01, 3.79, 17.81], [-1.89, 1.91, 17.9], [-5.64, 3.81, 31.51], [0.33, 0.35, 29.37], [-5.65, 3.81, 27.15], [0.33, 0.35, 24.93], [-5.65, 3.81, 22.72], [0.34, 0.31, 20.66], [-3.75, 5.69, 31.51], [2.22, 2.24, 29.37], [-3.76, 5.7, 27.15], [2.21, 2.24, 24.92], [-3.76, 5.7, 22.7], [2.18, 2.22, 20.35], [-2.5, 3.18, 31.51], [-4.07, 3.5, 29.37], [-2.5, 3.18, 27.15], [-4.07, 3.5, 24.93], [-2.48, 3.19, 22.69], [-4.09, 3.54, 20.67], [-1.24, 0.66, 31.51], [0.96, 4.76, 29.37], [-1.24, 0.67, 27.15], [0.95, 4.76, 24.92], [-1.27, 0.66, 22.69], [1.0, 4.75, 20.46], [-0.61, 5.07, 31.51], [-2.19, 5.38, 29.37], [-0.62, 5.07, 27.15], [-2.19, 5.38, 24.92], [-0.62, 5.06, 22.68], [-2.16, 5.41, 20.34], [0.65, 2.55, 31.51], [-0.93, 2.87, 29.37], [0.64, 2.56, 27.15], [-0.93, 2.87, 24.92], [0.65, 2.57, 22.68], [-0.97, 2.88, 20.47]], "largest_force_eV_per_A": 0.037}, "notes_on_the_results": {"known_limit": "Where our DFT code holds a lanthanide's 4f shell in the core, it uses pslibrary's PAW files with an added f projector. That projector was set by agreement with VASP, so a repeat in VASP isn't wholly independent. "}, "run_times": ["structure search with the learned potential PET-MAD and D3 (66 atoms): 93 s on 16 vCPUs (AMD EPYC).", "r²SCAN+rVV10 relaxation of a slab in our DFT code, 2 runs (30 to 66 atoms): 51 to 250 s each on 16 vCPUs (AMD EPYC).", "r²SCAN+rVV10 single point of a slab in our DFT code, 2 runs (30 to 66 atoms): 61 to 321 s each on 16 vCPUs (AMD EPYC, Intel Xeon).", "r²SCAN+rVV10 relaxation of a slab in our DFT code (36 atoms): 63 s on 16 vCPUs (AMD EPYC).", "r²SCAN+rVV10 single point of a slab in our DFT code (36 atoms): 38 s on 16 vCPUs (AMD EPYC)."]}